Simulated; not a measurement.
{"formula": "K2Ca6Si4O15", "space_group": "P2/c", "property": "doping limits", "method": {"name": "r²SCAN supercells of the charged native defects, at one k-point, corrected for their size, and set against HSE06's band edges", "program": "VASP 6.6.1, with our DFT code for the band edges and the permittivity, and pydefect 0.10.1 for the correction", "known_error": "Where two crystals' limits differed by 0.75 eV or more, the one with the lower value had reached the higher measured carrier density in 26 of 26 p-type pairs, mostly against three oxides, and 36 of 47 n-type ones, and in wide gaps the limits can be too hopeful by 0.7 eV or more."}, "notes": ["A limit is the Fermi level at which the first of these native defects costs nothing, and says nothing of whether a dopant dissolves or is shallow.", "The remaining notes are on the crystal's structure and ground state.", "The gap in r²SCAN is typically 20 to 30% too narrow, by our tests."], "caution": "Some of these results are doubtful; see the notes after them.", "values": {"host_band_gap_eV": 6.66, "p_type_limit_above_valence_band_eV": 1.66, "n_type_limit_below_conduction_band_eV": 2.05, "growth_for_these_limits": "the best for each doping", "are_only_lower_bounds": true}, "structure": {"cell": {"a": 7.381, "b": 5.544, "c": 17.156, "beta": 90.33}, "sites": [["K", "4g", 0.0265, 0.2474, 0.417], ["Ca", "2e", 0, 0.7034, 0.25], ["Ca", "2f", 0.5, 0.6505, 0.25], ["Ca", "4g", 0.2455, 0.261, 0.5909], ["Ca", "4g", 0.4898, 0.2342, 0.4194], ["Si", "4g", 0.2241, 0.2114, 0.2369], ["Si", "4g", 0.2673, 0.2492, 0.9341], ["O", "2e", 0, 0.2574, 0.25], ["O", "4g", 0.0726, 0.252, 0.8876], ["O", "4g", 0.2464, 0.072, 0.7156], ["O", "4g", 0.2751, 0.0256, 0.9979], ["O", "4g", 0.2732, 0.3903, 0.1646], ["O", "4g", 0.2935, 0.4937, 0.9867], ["O", "4g", 0.3224, 0.3141, 0.3129], ["O", "4g", 0.4473, 0.2075, 0.8806]], "relaxed_in": "r²SCAN", "starting_structure": "a calculated one from the Open Quantum Materials Database"}, "ground_state": {"method": "r²SCAN", "program": "our DFT code", "energy_above_hull_meV_per_atom": 0, "magnetic_order": "none"}, "notes_on_the_results": {"notes": ["The limits are from vacancies of K, Ca, Si and O; the vacancies of whole Si₂O₇ and SiO₄ ions; interstitial K, Ca, Si and O; the antisites O on K, O on Ca, O on Si, K on O, Ca on O, Ca on K, Si on O, Si on Ca and K on Ca. Of the sites of Ca and O, only three each were calculated. Net charges are in brackets, with any spin. With its electrons paired, each is taken at its usual charges, or, if it has none, at growing charges of both signs, up to one that is too great for it, and beyond 4 only as far as its ions' full charges lead. Unpaired electrons are tried where one of those states has a level for them. A listed state needn't be the defect's stable one anywhere in the gap, and at a high charge may include carriers that the host traps beside it. No molecular ion was calculated as an interstitial. The supercell has 108 atoms, and its images lie 9.2 Å apart. There, at one mean-value k-point, away from Γ, VASP relaxed 168 defect structures with PBEsol, and then, with r²SCAN, each defect's best at each charge that it held. A relaxation stops, often at its first step in the second functional, once it is predicted to gain under 4 meV more in the first or 8 meV in the second, and that gain is counted. One that runs out of steps may have up to 50 meV left. The size correction (after Kumagai and Oba) uses a static permittivity of 8.8 to 10.5 by axis.", "Aligned by the mean electrostatic potential, HSE06's valence-band top lies 0.80 eV below r²SCAN's, and its conduction-band bottom 0.21 eV above r²SCAN's, whose gap is 5.65 eV with the supercell's settings. The chemical potentials are bounded by the crystal's competing phases, calculated in our DFT code with r²SCAN at 0 K, and by O₂ at 1000 K and 1 bar, with free energies from CODATA and the NIST-JANAF tables. Any lower form of its own formula is ignored.", "p-type limit: 1.66 eV, counted from the valence-band top into the gap. With the Fermi level there, Ca on K (+) costs nothing. This is in the growth that favours p-type doping most, with chemical potentials, counted from the elements at 0 K, of −1.99 eV for K, −5.50 eV for Ca, −7.94 eV for Si and −1.10 eV for O, in equilibrium with O₂ gas at 1000 K and 1 bar, solid K₆Si₂O₇ from the Materials Project and solid K₄CaSi₃O₉ (structure by analogy). The limit depends on how stable solid K₄CaSi₃O₉ really is, for which only a predicted structure was used.", "In that growth, with the Fermi level at the valence-band top, the formation energies, in the order in which the donors would pin it, are −1.66 eV for Ca on K (+), −2.29 eV for the O vacancy (2+), −2.54 eV for the SiO₄ vacancy (4+), −1.84 eV for K on O (3+), −0.98 eV for interstitial Ca (2+), −1.25 eV for Ca on O (4+), −0.94 eV for the Si₂O₇ vacancy (6+), −0.03 eV for the SiO₄ vacancy (3+, spin 1/2), 0.22 eV for interstitial Si (4+), 0.47 eV for the Si₂O₇ vacancy (5+, spin 1/2), 1.25 eV for Si on O (6+), 0.81 eV for Si on Ca (2+), 1.38 eV for Ca on O (3+, spin 1/2), 3.13 eV for Si on O (5+, spin 1/2), 3.77 eV for Si on O (4+), 3.42 eV for interstitial Si (3+, spin 1/2), 1.38 eV for interstitial K (+), 3.07 eV for K on O (2+, spin 1/2), 3.71 eV for Ca on O (2+), 3.88 eV for O on Si (2+), 6.84 eV for Si on O (3+, spin 1/2), 2.31 eV for the O vacancy (+, spin 1/2), 3.55 eV for O on K (+), 3.98 eV for O on Si (+, spin 1/2), 4.39 eV for Si on Ca (+, spin 1/2), 4.43 eV for interstitial Ca (+, spin 1/2), 8.98 eV for Si on O (2+), 5.79 eV for K on O (+), 9.05 eV for Ca on O (+, spin 1/2) and 13.31 eV for Si on O (+, spin 1/2). For a lower form of Si on O (6+) there is only a rough estimate from PBEsol, by which it would pin the Fermi level later. Ca on K (+) has 8 O at 2.37 to 3.13 Å and 2 Si at 3.17 Å, where K had 9 O at 2.71 to 3.20 Å and 2 Si at 3.22 to 3.29 Å (of which 1 O is now 3.47 Å away), and lies 0.3 Å off the site.", "n-type limit: 2.05 eV, counted from the conduction-band bottom into the gap. With the Fermi level there, K on Ca (−) costs nothing. This is in the growth that favours n-type doping most, with chemical potentials, counted from the elements at 0 K, of 0.00 eV for K, −1.44 eV for Ca, −0.28 eV for Si and −5.03 eV for O, in equilibrium with elemental K, solid Ca₂SiO₄ from the Materials Project and solid KSi from the Materials Project.", "In that growth, with the Fermi level at the conduction-band bottom, the formation energies, in the order in which the acceptors would pin it, are −2.05 eV for K on Ca (−), −2.78 eV for the Ca vacancy (2−), −1.12 eV for the K vacancy (−), −1.38 eV for interstitial O (2−), −2.38 eV for the Si vacancy (4−), −1.53 eV for O on Ca (4−), −0.88 eV for O on K (3−), −1.51 eV for O on Si (6−), 1.14 eV for O on Si (5−, spin 1/2), 1.06 eV for O on Ca (3−, spin 1/2), 1.20 eV for the Si vacancy (3−, spin 1/2), 1.09 eV for Si on O (2−), 3.09 eV for O on Si (4−), 1.70 eV for O on K (2−, spin 1/2), 5.44 eV for K on O (3−), 3.83 eV for O on Ca (2−), 6.01 eV for O on Si (3−, spin 1/2), 4.37 eV for K on O (2−, spin 1/2), 5.39 eV for Ca on O (2−), 2.74 eV for Si on O (−, spin 1/2), 2.78 eV for interstitial O (−, spin 1/2), 3.36 eV for the Ca vacancy (−, spin 1/2), 4.58 eV for K on O (−), 9.40 eV for O on Si (2−), 5.31 eV for O on K (−), 6.32 eV for Ca on O (−, spin 1/2), 8.31 eV for O on Ca (−, spin 1/2) and 13.29 eV for O on Si (−, spin 1/2). Where a defect costs more at a greater charge, by these energies it never takes that charge with the Fermi level in the gap. For a lower form of K on O (3−) and Ca on O (4−) there is only a rough estimate from PBEsol, by which each would pin the Fermi level later. K on Ca (−) has 8 O at 2.57 to 3.12 Å, where Ca had 8 O at 2.28 to 3.07 Å.", "HSE06 often falls short in a gap this wide. DD-RSH-CAM, a hybrid whose exact exchange follows the crystal's screening in r²SCAN, puts the band edges 8.8 eV apart, by our DFT code and without spin–orbit coupling. In oxides that is often 0.5 eV or more too wide. With its edges in place of HSE06's, the same defects would give a p-type limit of 3.18 eV and an n-type limit of 2.63 eV. That can't be trusted across so large a difference, but the limits from HSE06 are probably too hopeful.", "O on K (3+), O on K (2+), O on Ca (2+), O on Ca (+), O on Si (4+), O on Si (3+) and Si on Ca (3+) are left out, since each doesn't hold that charge here, and takes electrons from the valence band or from distant atoms. Si on O (4−) and Si on O (3−) are left out, since each doesn't hold that charge here, and gives electrons to the conduction band or to distant atoms. Whether a defect holds a charge was tested only in PBEsol or r²SCAN, so a state that is left out might be held with the Fermi level between r²SCAN's band edge and HSE06's. One of the runs for each of O on Si (2+), O on Si (4+) and O on Ca (4−) gave no usable energy, so a cheaper form may have been missed. A hole or an electron in a wide orbital that is made of a band's own states is taken to move with that band's edge from r²SCAN to HSE06. The formation energies above include that change, which is 0.80 eV for the Ca vacancy (−, spin 1/2) and 0.42 eV for K on O (3−)."]}, "run_times": {"this_property": ["Our DFT code, r²SCAN single point (54 atoms, 12 k-points): 25 s on 4 vCPUs (AMD EPYC).", "Our DFT code, HSE06 single point with band energies (54 atoms, 8 k-points, bands at 3 k-points): 7.2 min on 16 vCPUs (AMD EPYC).", "Our DFT code, r²SCAN single point with band energies (54 atoms, 24 k-points, bands at 4 k-points): 17 s on 16 vCPUs (AMD EPYC).", "Our DFT code, r²SCAN DFPT Γ-point phonons, permittivity and Born charges with their ground state (54 atoms, 12 k-points, further k-points of its own for the field's response): 3.1 min on 16 vCPUs (AMD EPYC).", "pydefect, finite-size charge corrections, 221 runs: 2 to 6 s each on 4 vCPUs, summing to 12 min.", "Our DFT code, r²SCAN DFPT permittivity and Born charges with their ground state (54 atoms, 12 k-points, further k-points of its own for the field's response): 1.7 min on 16 vCPUs (Intel Xeon).", "Our DFT code, RPA@r²SCAN dielectric matrix at one q-point with its ground state (54 atoms, 2 k-points, 2,929 empty bands, 100 eV screening cutoff): 7.8 min on 16 vCPUs (Intel Xeon).", "Our DFT code, DD-RSH-CAM single point (54 atoms, 8 k-points): 7.1 min on 16 vCPUs (Intel Xeon).", "Our DFT code, DD-RSH-CAM's screened stand-in single point with band energies (54 atoms, 8 k-points, bands at 3 k-points): 11 min on 16 vCPUs (Intel Xeon).", "Its runs, timed or not, include those on the perfect crystal, and any on an element, but not those behind its hull of competing phases."]}}